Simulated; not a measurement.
{"formula": "SrCaTiO4", "space_group": "I4mm", "property": "band gap", "method": {"name": "HSE06, without phonons or spin–orbit coupling, but for the values that name the coupling", "program": "dft", "known_error": "In our tests on 25 oxides of early transition metals to which it gave 2 to 4 eV, HSE06 missed the measured gap, mostly an edge of absorption, by 0.4 eV on average, and was usually too wide."}, "notes": ["Coordinates of k are in the reciprocal axes of the conventional cell."], "structure": {"cell": {"a": 3.854, "c": 12.252}, "sites": [["Sr", "2a", 0, 0, 0], ["Ca", "2a", 0, 0, 0.2915], ["Ti", "2a", 0, 0, 0.649], ["O", "2a", 0, 0, 0.4819], ["O", "2a", 0, 0, 0.806], ["O", "4b", 0, 0.5, 0.1496]], "relaxed_in": "r²SCAN", "starting_structure": "a calculated one from the Alexandria database"}, "values": {"band_gap_eV": 3.48, "gap_type": "indirect", "valence_top_at": "zone-boundary point k = (0.5, 0.5, 0)", "conduction_bottom_at": "Γ", "least_direct_gap_eV": 3.72, "least_direct_gap_at": "Γ", "band_gap_with_spin_orbit_eV": 3.48}, "ground_state": {"method": "r²SCAN", "program": "dft", "energy_above_hull_meV_per_atom": 53, "band_gap_eV": 2.39, "magnetic_order": "none"}, "notes_on_the_results": {"notes": ["Spin–orbit coupling doesn't change the gap in r²SCAN on this structure, and so is taken not to change HSE06's."]}, "run_times": {"this_property": ["HSE06 single point with band energies (7 atoms, 147 k-points, bands at 5 k-points): 20 s on 16 vCPUs (AMD EPYC).", "r²SCAN+SOC single point with band energies (7 atoms, 100 k-points, with a search for the band edges over many further k-points): 14 s on 16 vCPUs (AMD EPYC).", "Together these used 9.1 vCPU-minutes.", "Of these, the runs added for a study of the band edges with spin–orbit coupling (methods run: r²SCAN+SOC) used 3.7 vCPU-minutes.", "A calculation may also rest on runs that weren't added for it."]}}